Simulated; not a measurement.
{"formula": "C13H13ClN2OS", "space_group": "P-1", "property": "Bader charges", "method": {"name": "r²SCAN+rVV10, with Bader's analysis of the density", "program": "our DFT code", "known_error": "In our tests on over 100 crystals, our DFT code's and VASP's mean charges of an element differed by 0.01 e in the median, and by about 0.3 e at most, in perchlorates, where our DFT code's match a calculation with all the electrons."}, "notes": ["Sites are numbered by element in the order of the structure's list, and are given only where an element's atoms differ by 0.05 e or more.", "A Bader charge is not an oxidation state: in a salt it's usually smaller, and in an alloy it also counts how the atoms share the space.", "Our own script averages the atoms' charges, and gives any maximum of the density on a bond between two like atoms of a non-metal or metalloid to those atoms.", "The remaining notes are on the crystal's structure and ground state.", "In a crystal of molecules, the gap in r²SCAN+rVV10 was typically 35 to 45% narrower than by G₀W₀ in our tests."], "values": {"mean_charges_e": {"C": 0.19, "H": 0.13, "O": -1.22, "N": -1.32, "S": -0.04, "Cl": -0.25}, "charges_of_unlike_sites_e": {"C1": 0.01, "C2": -0.02, "C3": 0.04, "C4": -0.02, "C5": -0.02, "C6": 0.96, "C7": 0.0, "C8": 0.8, "C9": 0.42, "C10": 0.4, "C11": -0.05, "C12": -0.04, "C13": -0.01, "H1": 0.09, "H2": 0.07, "H3": 0.05, "H4": 0.53, "H5": 0.04, "H6": 0.09, "H7": 0.06, "H8": 0.05, "H9": 0.47, "H10": 0.06, "H11": 0.03, "H12": 0.05, "H13": 0.06}, "mean_basin_volumes_Å3": {"C": 9.6, "H": 5.9, "O": 15.7, "N": 13.3, "S": 30.6, "Cl": 31.4}}, "structure": {"cell": {"a": 7.221, "b": 8.055, "c": 12.473, "alpha": 73.33, "beta": 88.93, "gamma": 70.34}, "sites": [["C", "2i", -0.007, 0.112, 0.111], ["C", "2i", 0.0723, 0.982, 0.2141], ["C", "2i", 0.1174, 0.1797, 0.0391], ["C", "2i", 0.1903, 0.6281, 0.6933], ["C", "2i", 0.2741, 0.9173, 0.2452], ["C", "2i", 0.3486, 0.4879, 0.3168], ["C", "2i", 0.3191, 0.1181, 0.0684], ["C", "2i", 0.3194, 0.2262, 0.5828], ["C", "2i", 0.3264, 0.4663, 0.6622], ["C", "2i", 0.3591, 0.7699, 0.3568], ["C", "2i", 0.4225, 0.3214, 0.2754], ["C", "2i", 0.3965, 0.9858, 0.1709], ["C", "2i", 0.4727, 0.5864, 0.3377], ["H", "2i", 0.0234, 0.0708, 0.7285], ["H", "2i", 0.039, 0.6312, 0.6872], ["H", "2i", 0.1635, 0.84, 0.914], ["H", "2i", 0.0816, 0.4008, 0.6337], ["H", "2i", 0.229, 0.6206, 0.779], ["H", "2i", 0.2363, 0.7562, 0.4068], ["H", "2i", 0.1956, 0.7585, 0.6379], ["H", "2i", 0.2985, 0.2781, 0.2648], ["H", "2i", 0.4162, 0.9245, 0.4559], ["H", "2i", 0.4137, 0.1725, 0.0111], ["H", "2i", 0.4844, 0.3545, 0.1946], ["H", "2i", 0.4454, 0.0627, 0.8071], ["H", "2i", 0.538, 0.2063, 0.3333], ["O", "2i", 0.171, 0.5472, 0.3313], ["N", "2i", 0.2311, 0.3633, 0.6306], ["N", "2i", 0.4863, 0.8225, 0.4202], ["S", "2i", 0.1824, 0.1316, 0.5289], ["Cl", "2i", 0.0204, 0.3402, 0.9096]], "relaxed_in": "r²SCAN+rVV10", "starting_structure": "a measured one from the Crystallography Open Database"}, "ground_state": {"method": "r²SCAN+rVV10", "program": "our DFT code", "energy_above_hull_meV_per_atom": 219, "magnetic_order": "none"}, "notes_on_the_results": {"notes": ["The basins leave out 6% of the cell, where the density is under 0.001 electrons per bohr³.", "The remaining notes are on the crystal's structure and ground state.", "Its volume ends 7% smaller than in the measured structure from which it began. The calculation leaves out thermal and zero-point expansion."]}, "run_times": {"this_property": ["Our DFT code, r²SCAN+rVV10 single point with Bader charges (62 atoms, 75 k-points): 34 s on 16 vCPUs (AMD EPYC)."]}}